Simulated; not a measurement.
{"formula": "Ru6Al5As", "space_group": "Immm", "property": "optical response and colour of a metal", "method": {"name": "r²SCAN", "program": "dft", "known_error": "In our tests on 21 metals, its reflectance near 633 nm missed the measured one by 4 percentage points in the median, but by 19 to 28 in copper, TiN and AuAl₂, and in an earlier test by 38 in VN."}, "notes": ["The spectrum is that of independent particles, without local fields or spin–orbit coupling. The free electrons' damping isn't calculated, but taken as 0.1 eV. The transitions between bands are smeared by 0.1 eV, and their lifetimes, which would smooth peaks and dips, are left out.", "A reflectance is a flat surface's at normal incidence, and the colour is that of its mirror reflection in daylight. They and ε are means over polarisations. The film is free-standing and has that mean ε, and the sunlight is AM1.5G. The sphere is far smaller than the wavelength, and a value for a range is a mean over photon energy. The dip is the lowest clear local minimum from 390 to 750 nm, and its place is only rough.", "The lowest plasmon is taken as the first energy at which ε₁ rises through zero with an ε₂ under 2, or under 5 if that zero is sharp. The strongest peak of energy loss can lie far higher. Over 8 eV ε₁ often grazes zero, so the plasmon can be many eV wide, and another zero could have counted. Its energy hasn't been tested against measurement."], "structure": {"cell": {"a": 4.215, "b": 5.972, "c": 12.65}, "sites": [["Ru", "4g", 0, 0.26, 0], ["Ru", "8l", 0, 0.2453, 0.3371], ["Al", "2b", 0, 0.5, 0.5], ["Al", "4i", 0, 0, 0.1655], ["Al", "4j", 0.5, 0, 0.3243], ["As", "2c", 0.5, 0.5, 0]], "relaxed_in": "r²SCAN", "starting_structure": "a calculated one from the Alexandria database"}, "values": {"unscreened_plasma_energy_of_free_electrons_eV": 5.81, "least_unscreened_plasma_energy_over_polarisations_eV": 5.08, "polarisation_of_plasmon_and_onset": "along b", "lowest_plasmon_eV": 23.19, "interband_onset_eV": null, "reflectance_percent": {"450 nm": 41, "550 nm": 33, "633 nm": 25, "650 nm": 24}, "permittivity_at_633_nm": {"ε1": 3.2, "ε2": 5.2}, "dip_in_reflectance": {"wavelength_nm": 650, "reflectance_percent": 24}, "interband_ε2": {"0.5 eV": 45, "0.75 eV": 15, "1 eV": 6.2, "1.25 eV": 3.6, "1.5 eV": 2.8, "2 eV": 5.1, "3 eV": 15, "5 eV": 5.9}, "colour_CIELAB": {"L*": 63, "a*": -4, "b*": -11, "C*": 12}, "sunlight_absorbed_by_an_opaque_piece_percent": 41, "daylight_through_a_10_nm_film_percent": 46, "width_of_hyperbolic_range_eV": 0.0, "absorption_of_a_small_sphere_in_water_um2_per_um3": {"400 to 700 nm": 14, "700 to 1350 nm": 13}, "mean_interband_ε2_from_800_to_2500_nm": 11}, "ground_state": {"method": "r²SCAN", "program": "dft", "energy_above_hull_meV_per_atom": 0, "magnetic_order": "none"}, "notes_on_the_results": {"notes": ["The DFT code found the electrons' ground state again for the spectrum, with its own PAW datasets, at the structure that an earlier build had relaxed. The spectrum's ε₁ includes, at each photon energy, the part from the empty bands above those that are summed, and from the atoms' cores where their datasets allow that.", "The free electrons' plasma energy is 5.81 eV (6.1 along a, 6.2 along b and 5.1 along c). The plasmon is given for light polarised along b, where the crystal conducts best. That polarisation's ε₁ first rises through zero at 1.78 eV, but with an ε₂ of 4.4 that is too damped to count as a plasmon. With such a loss a zero counts only if its width is under a fifth of its energy, and this one's width is 0.42 eV. The lowest zero that is sharp, or has little loss, is the plasmon at 23.19 eV.", "Up to 8 eV, the mean ε₂ of the transitions between bands has local peaks of 15 at 3.0 eV and 10 at 7.1 eV. For light polarised along b, the ε₂ of the transitions between bands is already over 1 at 0.3 eV, the lowest energy that is looked at, so no onset is given. A clear window, in which it stays under 1 just above the plasmon, is looked for only where the plasmon lies under 5 eV.", "Between 0.5 and 5 eV, a small sphere of it in water absorbs with its most prominent peak at 1.66 eV, where its cross-section for each volume is 46 μm² per μm³ and ε is −4.1 + 3.6i for the polarisation that absorbs most. By 5 eV that cross-section has risen further, to 72. The sphere's plasmon needs ε₁ near −3.5 and a small ε₂.", "From 4.21 eV to 4.36 eV, ε₁ is negative for one polarisation and positive for another, and that is the widest of several such stretches. But to count as hyperbolic it has to be larger in size than ε₂ in both, and no such range is 0.05 eV wide. Within that stretch it comes nearest at 4.33 eV, where ε is 0.04 + 11i along a, −0.31 + 10i along b and 0.43 + 12i along c."]}, "run_times": {"this_property": ["r²SCAN single point with independent-particle optics (12 atoms, 432 k-points, 83 empty bands, k·p interpolation between the k-points): 1.9 min on 16 vCPUs (Intel Xeon)."]}}